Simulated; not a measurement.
{"formula": "LiNp5S8", "space_group": "P1", "property": "orbital make-up of the electronic states", "method": {"name": "r²SCAN, with Löwdin's projections of the states", "program": "our DFT code", "known_error": "In our tests on 61 crystals, our DFT code and VASP agreed within 0.05 eV on a centre and 1 point on a share nine times in ten, but another choice of orbitals often changes a share by 10 to 60% of itself, and typically moves a centre by 0.1 eV, or by 0.3 for an early metal's d and 0.7 for a metal's p."}, "notes": ["Our DFT code projects the states on free atoms' orbitals, made orthogonal by Löwdin's method, and our own script averages over energy, so counts and shares are approximate.", "A shell's centre is the mean energy of the middle 80% of its filled states, over all its element's atoms, and its marks are the means around their 10% and 90% points. Its count includes its share of the bonds, so a formally empty shell has one too.", "Energies are from the valence-band top, and states are counted down to −12 eV, or −17 for Np 6d and S 3p. A shell may have gaps between its marks, so its centre is a mean and needn't be a level. Weight in a distant band can pull a mark far out, and the centre too.", "In reality the 5f states of Np are much changed by spin–orbit coupling and by correlation, which are left out, so their figures are only a rough guide.", "The shares of the highest filled and the lowest empty state are means over any states that are degenerate with them. Those within 0.3 eV can differ, since a flatter band nearby can outweigh that state.", "The rest of the states lies in shells that aren't named, such as most elements' outer s, or in no orbital, as between the atoms. Most metals' empty p shells aren't projected on, so their neighbours' counts and shares take in part of that weight.", "The d shell of Np is wide enough to take in part of the neighbours' states, so its weight in the filled states can be too high.", "The remaining notes are on the crystal's structure and ground state.", "A partly filled 5f shell has several states in r²SCAN, and a calculation can end in one that is up to 0.1 eV per atom above the lowest, with another gap and another ranking of the magnetic orders. An order of the 5f electrons can distort a crystal far more here than it really does: in our tests it strained a cubic one by 3.5%.", "The ground state's moments on neptunium are the spins alone, without the orbital moments that spin–orbit coupling brings. The real moments on neptunium, and their order, may be quite different, or they may vanish.", "r²SCAN puts the filled 5f levels of neptunium too high and the empty ones too low, so the real gap may be much wider than r²SCAN's.", "With spin–orbit coupling a gap in r²SCAN is usually too narrow, so it needn't be nearer the real one than the gap without.", "r²SCAN can choose the wrong magnetic order, or give one to a crystal that really has none."], "caution": "The crystal's structure or ground state is in some doubt; see the notes after the results.", "structure": {"cell": {"a": 7.328, "b": 7.336, "c": 7.342, "alpha": 109.7, "beta": 108.71, "gamma": 109.55}, "sites": [["Li", "1a", 0, 0, 0], ["Np", "1a", 0.1568, 0.8814, 0.5304], ["Np", "1a", 0.2854, 0.5058, 0.7849], ["Np", "1a", 0.5369, 0.6192, 0.412], ["Np", "1a", 0.6597, 0.1234, 0.2743], ["Np", "1a", 0.7938, 0.3873, 0.9174], ["S", "1a", 0.0631, 0.3987, 0.3089], ["S", "1a", 0.2755, 0.7485, 0.1691], ["S", "1a", 0.4143, 0.2593, 0.0108], ["S", "1a", 0.4311, 0.2654, 0.528], ["S", "1a", 0.5511, 0.9041, 0.8], ["S", "1a", 0.7668, 0.761, 0.1551], ["S", "1a", 0.9109, 0.1114, 0.6513], ["S", "1a", 0.925, 0.6177, 0.6714]], "relaxed_in": "r²SCAN", "starting_structure": "a calculated one from the Alexandria database"}, "values": {"filled_shells": {"Np 6d": {"electrons_per_atom": 2.0, "centre_eV": null, "lower_mark_eV": null, "upper_mark_eV": -1.8}, "Np 5f": {"electrons_per_atom": 4.2, "centre_eV": -0.55, "lower_mark_eV": -1.9, "upper_mark_eV": -0.2}, "S 3p": {"electrons_per_atom": 4.5, "centre_eV": -3.36, "lower_mark_eV": -4.9, "upper_mark_eV": -2.0}}, "shares_within_0.3_eV_of_the_valence_band_top_percent": {"Np 5f": 85, "S 3p": 11, "Np 6d": 3, "the rest": 1}, "shares_within_0.3_eV_of_the_conduction_band_bottom_percent": {"Np 5f": 60, "Np 6d": 31, "S 3p": 5, "the rest": 4}, "shares_of_the_highest_filled_state_percent": {"Np 5f": 77, "S 3p": 19, "Np 6d": 3, "the rest": 1}, "shares_of_the_lowest_empty_state_percent": {"Np 6d": 48, "Np 5f": 41, "S 3p": 7, "the rest": 4}, "other_spins_edge_below_the_valence_band_top_eV": 1.46, "other_spins_edge_above_the_conduction_band_bottom_eV": 0.27, "top_and_bottom_have_opposite_spins": false}, "ground_state": {"method": "r²SCAN", "program": "our DFT code", "energy_above_hull_meV_per_atom": 23, "magnetic_order": "ferromagnetic", "kind_of_order_is_decided_in_this_method": false}, "notes_on_the_results": {"notes": ["Part of Np 6d lies far down, among the s bands, which pull its lower mark down to −12.9 eV, and can pull its centre too, which comes out at −4.91 eV, so neither is given as a value.", "The remaining notes are on the crystal's structure and ground state.", "The crystal's relaxation began in space group I-4 with 14 atoms in the primitive cell, and didn't keep that symmetry.", "The magnetic order is undecided, since an order that lay near or below parallel spins in rougher runs has no final run on this structure."]}, "run_times": {"this_property": ["Our DFT code, r²SCAN single point with density of states (14 atoms, 5×5×5 k-mesh, 810-point k-mesh for the density of states, spin-polarised): 18 min on 16 vCPUs (Intel Xeon)."]}}